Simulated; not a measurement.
{"formula": "Hf2ON2", "space_group": "C2/c", "property": "electric field gradients and quadrupole couplings", "method": {"name": "r²SCAN", "program": "dft", "known_error": "In our tests on 74 crystals, 83 quadrupole couplings of various elements lay typically 10% from the measured ones, and within 25% four times in five, though small ones can be far off."}, "notes": ["The gradients are for atoms at rest. Vzz is the tensor's principal value of largest size. A coupling is the size of eQVzz/h, for the isotope's tabulated quadrupole moment Q (Stone, IAEA, INDC(NDS)-0833, 2021). A site's number counts its element's sites in the structure's order.", "Spin–orbit coupling is left out, which can move the gradients at and beside Hf. In our tests it moved some heavy elements' by next to nothing, and Bi's in Bi₂Se₃ by over half.", "The remaining notes are on the crystal's structure and ground state.", "The gap in r²SCAN is typically 20 to 30% too narrow, by our tests."], "values": {"sites": {"Hf1": {"Vzz_1e21_V_per_m2": 23.7, "asymmetry": 0.35, "isotope": "177Hf", "quadrupole_coupling_size_MHz": 1933, "highest_NQR_line_MHz": 409}, "Hf2": {"Vzz_1e21_V_per_m2": -19.5, "asymmetry": 0.78, "isotope": "177Hf", "quadrupole_coupling_size_MHz": 1591, "highest_NQR_line_MHz": 319}, "Hf3": {"Vzz_1e21_V_per_m2": 12.9, "asymmetry": 0.59, "isotope": "177Hf", "quadrupole_coupling_size_MHz": 1055, "highest_NQR_line_MHz": 218}, "O1": {"Vzz_1e21_V_per_m2": -2.51, "asymmetry": 0.35, "isotope": "17O", "quadrupole_coupling_size_MHz": 1.56, "highest_NQR_line_MHz": 0.456}, "O2": {"Vzz_1e21_V_per_m2": -2.15, "asymmetry": 0.15, "isotope": "17O", "quadrupole_coupling_size_MHz": 1.33, "highest_NQR_line_MHz": 0.398}, "N1": {"Vzz_1e21_V_per_m2": -1.29, "asymmetry": 0.47, "Vzz_axis": "at 19° to its shortest bond (to Hf)", "isotope": "14N", "quadrupole_coupling_size_MHz": 0.636, "highest_NQR_line_MHz": 0.552}, "N2": {"Vzz_1e21_V_per_m2": -0.98, "asymmetry": 0.66, "Vzz_axis": "at 44° to its shortest bond (to Hf)", "isotope": "14N", "quadrupole_coupling_size_MHz": 0.486, "highest_NQR_line_MHz": 0.445}, "N3": {"Vzz_1e21_V_per_m2": -1.0, "asymmetry": 0.8, "Vzz_axis": "at 24° to its shortest bond (to Hf)", "isotope": "14N", "quadrupole_coupling_size_MHz": 0.496, "highest_NQR_line_MHz": 0.471}}}, "structure": {"cell": {"a": 9.471, "b": 5.442, "c": 14.57, "beta": 90.12}, "sites": [["Hf", "8f", 0.0016, 0.0052, 0.1427], ["Hf", "8f", 0.1761, 0.4987, 0.4759], ["Hf", "8f", 0.1772, 0.4952, 0.6902], ["O", "4e", 0, 0.6942, 0.25], ["O", "8f", 0.0109, 0.3484, 0.0821], ["N", "8f", 0.1478, 0.1492, 0.2485], ["N", "8f", 0.1613, 0.2031, 0.5821], ["N", "8f", 0.1867, 0.151, 0.9151]], "relaxed_in": "r²SCAN", "starting_structure": "a calculated one from the Materials Project"}, "ground_state": {"method": "r²SCAN", "program": "dft", "energy_above_hull_meV_per_atom": 76, "magnetic_order": "none"}, "notes_on_the_results": {"notes": ["By Löwdin's projections, N1's p orbital along the axis of Vzz holds 1.46 electrons, and the two across it 1.43 each on average; N2's p orbital along the axis of Vzz holds 1.46 electrons, and the two across it 1.43 each on average; N3's p orbital along the axis of Vzz holds 1.46 electrons, and the two across it 1.43 each on average. These counts move charge from anions to cations, so they compare only between sites with like neighbours, and to about 0.03 electron. In our tests an imbalance of under 0.2 electron followed the gradient poorly.", "The remaining notes are on the crystal's structure and ground state.", "The crystal lies 76 meV per atom above another structure of this formula, one from the Materials Project in space group P1."]}, "run_times": {"this_property": ["r²SCAN single point with electric field gradients (30 atoms, 120 k-points): 28 s on 16 vCPUs (Intel Xeon).", "r²SCAN single point (30 atoms, 120 k-points): 44 s on 16 vCPUs (Intel Xeon).", "Together these used 19 vCPU-minutes."]}}